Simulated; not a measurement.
{"material": "Hf0.5Zr0.5O2 with Mg on 3.12% of the cation sites and compensating vacancies on 1.56% of the O sites, as a (001) film at +3% biaxial strain", "series": ["Hf0.5Zr0.5O2 with 1 X on cation sites and 1 anion vacancy, in a cell of 32 formula units, as a (001) film at +3% strain: the element X changes", "Hf0.5Zr0.5O2 with 1 Mg on cation sites and 1 anion vacancy, in a cell of 32 formula units, as a (001) film: the strain changes", "Fluorite oxides with 1 Mg on cation sites and 1 anion vacancy, in a cell of 32 formula units, as a (001) film at +3% strain: the host changes"], "method": "Plane-wave PAW DFT in our DFT code, with static nuclei, in a neutral periodic cell of 32 formula units, Zr16Hf15MgO63. Structures were searched with the learned potential PET-MAD, which also proposed the steps, and relaxed on r²SCAN+rVV10's forces at the k-point (¼, ¼, ¼). Values in r²SCAN, PBEsol and LDA are each relaxed again in that functional, on its own lattice, and HSE06's are single points on the r²SCAN+rVV10 structures. Energies, gaps and charges are taken on four k-points that include Γ, after a search for lower electronic states, which also tries spin in the main method, and in the others if the gap is narrow. A gap is between the last filled and the first empty level there, a defect's included. The smooth cutoff is centred at 570 eV, or 510 eV in HSE06. The film is a bulk cell with no surfaces, whose plane is held at this strain from the same composition's stress-free polar phase (positive is tensile). It can stretch and shear out of that plane. The polar phase's long axis is a, its polar and spacer layers alternate along b, and its polar axis is c. Space groups are those of the pure oxides. Each phase was tested for a plateau by relaxing its atoms further, towards 0.001 eV/Å, and then its cell if they moved, and any fall of over 0.5 meV per formula unit was kept. The cations are in one fixed quasi-random arrangement. Coordinations are Hoppe's effective ones, with their weighted bond lengths. PET-MAD tried each compensating vacancy or guest anion on each site in turn, separately in each stress-free phase. The search for the tetragonal phase leans against forms in which Hf and Zr lose their eighth bond, and of two searches for a sevenfold phase, one that keeps it whole is preferred to one that half collapses. Each rival phase is clamped to the same plane, in the lowest of the orientations that fit it best. The polar phase has the film's named orientation, and is listed again in its own lowest one, which is the fair match for its rivals. Lattices are in the first one's axes. The orientations that are tried follow the pure phase's shape and symmetry, so with dopants or vacancies an untried one can lie lower. The other methods keep the main one's orientations, which needn't be their lowest, as the functionals differ in how far they favour a denser one. A phase that wasn't found may last in an orientation that fits less well. Two cells' levels are lined up by the mean electrostatic potential at their O atoms. There is no vibrational, surface or interface energy.", "known_errors": ["The checks against measurements give mean differences, for r²SCAN+rVV10 unless another method is named. Our marks were set beforehand. A value's is in brackets, and changes between compositions or stresses have to be within 50% of their size, with 80% going the right way.", "The polar phase's lattice constants, against measured ones of HfO2 with Ce, Y or Zr and of ZrO2: 0.6% off on 16 values (mark 1%). This met our marks.", "The HSE06 gap, against a film of Hf0.5Zr0.5O2: 6% too high on 1 value (mark 10%). This met our marks.", "The tetragonal phase's energy over the monoclinic's at 0 K, against the heats of that change in hot HfO2 and ZrO2: 28% too high on 2 values (mark 30%); the change is 98% off. This missed our marks.", "Whether the dopants with which one lab found a high remanent polarisation (Y, La, Sr, Ba, Nd, Sm and Er) favour polar over monoclinic HfO2, at 6.25%, more than those with a low one (Al, Ga, In, Mg, Co and Ni): 42 of 42 pairs go the right way. This met our marks. The order within either group wasn't tested.", "Which way HfO2's phases move with more Y, Sr, Ba, Mg or Ce, against experiment: 5 of 6 go the right way. This met our marks. The wrong one is Mg's.", "Other dopants weren't checked, nor the effects of vacancies or strain.", "VASP's r²SCAN+rVV10 differs by 6% on 23 energies (of 36 meV per formula unit on average).", "In undoped crystals, on 33 energies (of 47 meV per formula unit on average), the differences from the RPA are 6% for r²SCAN+rVV10, 33% for r²SCAN, 13% for PBEsol, 35% for LDA and 50% for HSE06.", "A doped cell's stress-free phases are searched twice, the second time harder. So a lower form may remain.", "Another quasi-random arrangement of the dopants changed 84 energies between phases by 24% on average, and 28 meV per formula unit at most."], "doubts": ["Some of these results are doubtful; see the notes after them."], "energy_over_the_polar_phase_meV_per_formula_unit": {"monoclinic (P2₁/c)": {"r²SCAN+rVV10": -101.5, "PBEsol": -116.3, "LDA": -109.1, "HSE06": -123.2, "methods_agree_on_the_sign": "yes among these, but the polar phase isn't kept in r²SCAN"}, "antipolar orthorhombic (Pbca)": {"r²SCAN+rVV10": -28.6, "PBEsol": -25.6, "LDA": -32.3, "HSE06": -13.3, "methods_agree_on_the_sign": "yes among these, but the polar phase isn't kept in r²SCAN"}, "best-oriented polar": {"r²SCAN+rVV10": -24.5, "PBEsol": -22.6, "LDA": -22.8, "HSE06": -22.9, "methods_agree_on_the_sign": "yes among these, but the polar phase isn't kept in r²SCAN"}}, "lowest_of_these": {"r²SCAN+rVV10": "monoclinic", "PBEsol": "monoclinic", "LDA": "monoclinic", "HSE06": "monoclinic"}, "changes": {"from": "Hf0.5Zr0.5O2 with Mg on 3.12% of the cation sites and compensating vacancies on 1.56% of the O sites, as a (001) film at 0% biaxial strain", "the monoclinic (P2₁/c) phase's energy over that of the polar phase in the film's named orientation, in meV per formula unit": {"r²SCAN+rVV10": -69.1, "PBEsol": -68.3, "LDA": -72.1, "HSE06": -68.9, "methods_agree_on_the_sign": "yes among these, but the polar phase isn't kept in r²SCAN"}, "the antipolar orthorhombic (Pbca) phase's energy over that of the polar phase in the film's named orientation, in meV per formula unit": {"r²SCAN+rVV10": -16.6, "PBEsol": -16.0, "LDA": -21.0, "HSE06": -6.5, "methods_agree_on_the_sign": "yes among these, but the polar phase isn't kept in r²SCAN"}, "the best-oriented polar phase's energy over that of the polar phase in the film's named orientation, in meV per formula unit": {"r²SCAN+rVV10": -24.5, "PBEsol": -22.6, "LDA": -22.8, "HSE06": -22.9, "methods_agree_on_the_sign": "yes among these, but the polar phase isn't kept in r²SCAN"}, "the polar phase's gap, in eV": {"r²SCAN+rVV10": -0.05, "PBEsol": -0.01, "LDA": -0.06, "HSE06": -0.04, "methods_agree_on_the_sign": "too close to tell among these, but the polar phase isn't kept in r²SCAN"}, "the polar phase's last filled and first empty levels, in eV": {"HSE06": [-0.06, -0.09]}}, "phases": {"polar orthorhombic (Pca2₁)": {"search": "PET-MAD relaxed 17 starts, of which 17 kept this phase, and r²SCAN+rVV10 refined 1.", "r²SCAN+rVV10": {"a_b_c_A": [5.399, 5.189, 4.996], "angles_deg": [89.9, 89.8, 90.0], "volume_per_cation_site_A3": 34.99, "by_element": {"Mg": {"coordination": 5.0, "bond_A": 2.082, "bader_charge_e": 1.76}, "Hf": {"coordination": 6.4, "bond_A": 2.138, "bader_charge_e": 2.73}, "Zr": {"coordination": 6.4, "bond_A": 2.154, "bader_charge_e": 2.69}, "O": {"coordination": 3.2, "bond_A": 2.146, "bader_charge_e": -1.36}}, "mean_anion_shifts_from_fluorite_A": {"tetragonal_along_a": 0.389, "polar_along_c": 0.228, "antipolar_along_c": 0.25}, "mean_stress_in_the_plane_GPa": 10.9, "rms_shift_from_the_pure_phase_A": 0.12}, "PBEsol": {"a_b_c_A": [5.391, 5.184, 4.986], "angles_deg": [89.9, 89.8, 90.0]}, "LDA": {"a_b_c_A": [5.343, 5.145, 4.934], "angles_deg": [89.9, 89.9, 90.0]}, "gap_eV": {"r²SCAN+rVV10": 4.05, "PBEsol": 3.66, "LDA": 3.59, "HSE06": 5.22}, "lowest_sites_found": [{"what": "anion vacancy", "bonded_sites": ["Hf", "Mg", "Zr"], "nearest_dopant_A": 2.1}]}, "monoclinic (P2₁/c)": {"search": "PET-MAD relaxed 18 starts, of which 18 kept this phase, and r²SCAN+rVV10 refined 2.", "r²SCAN+rVV10": {"a_b_c_A": [5.399, 5.189, 5.096], "angles_deg": [89.8, 99.6, 90.0], "volume_per_cation_site_A3": 35.18, "by_element": {"Mg": {"coordination": 5.6, "bond_A": 2.129, "bader_charge_e": 1.77}, "Hf": {"coordination": 6.6, "bond_A": 2.129, "bader_charge_e": 2.72}, "Zr": {"coordination": 6.6, "bond_A": 2.141, "bader_charge_e": 2.68}, "O": {"coordination": 3.4, "bond_A": 2.138, "bader_charge_e": -1.36}}, "mean_stress_in_the_plane_GPa": 3.8}, "r²SCAN": {"a_b_c_A": [5.416, 5.201, 5.11], "angles_deg": [89.8, 99.7, 90.0]}, "PBEsol": {"a_b_c_A": [5.391, 5.184, 5.092], "angles_deg": [89.8, 99.9, 90.0]}, "LDA": {"a_b_c_A": [5.343, 5.145, 5.051], "angles_deg": [89.8, 100.0, 90.0]}, "gap_eV": {"r²SCAN+rVV10": 4.28, "r²SCAN": 4.31, "PBEsol": 3.74, "LDA": 3.72, "HSE06": 5.38}, "last_filled_and_first_empty_levels'_shifts_from_the_polar_phase_eV": {"HSE06": [0.05, 0.2]}, "lowest_sites_found": [{"what": "anion vacancy", "bonded_sites": ["Hf", "Mg", "Zr"], "nearest_dopant_A": 2.1}]}, "antipolar orthorhombic (Pbca)": {"search": "PET-MAD relaxed 17 starts, of which 17 kept this phase, and r²SCAN+rVV10 refined 1.", "r²SCAN+rVV10": {"a_b_c_A": [5.399, 5.189, 4.896], "angles_deg": [90.0, 89.6, 90.0], "volume_per_cation_site_A3": 34.29, "by_element": {"Mg": {"coordination": 5.7, "bond_A": 2.162, "bader_charge_e": 1.77}, "Hf": {"coordination": 6.7, "bond_A": 2.146, "bader_charge_e": 2.73}, "Zr": {"coordination": 6.7, "bond_A": 2.166, "bader_charge_e": 2.69}, "O": {"coordination": 3.4, "bond_A": 2.154, "bader_charge_e": -1.36}}, "mean_stress_in_the_plane_GPa": 10.3}, "r²SCAN": {"a_b_c_A": [5.416, 5.201, 4.913], "angles_deg": [90.1, 89.6, 90.0]}, "PBEsol": {"a_b_c_A": [5.391, 5.184, 4.89], "angles_deg": [90.0, 89.6, 90.0]}, "LDA": {"a_b_c_A": [5.343, 5.145, 4.847], "angles_deg": [90.0, 89.6, 90.0]}, "gap_eV": {"r²SCAN+rVV10": 4.3, "r²SCAN": 4.34, "PBEsol": 3.79, "LDA": 3.76, "HSE06": 5.44}, "last_filled_and_first_empty_levels'_shifts_from_the_polar_phase_eV": {"HSE06": [-0.06, 0.17]}, "lowest_sites_found": [{"what": "anion vacancy", "bonded_sites": ["Hf", "Hf", "Mg"], "nearest_dopant_A": 2.0}]}, "tetragonal (P4₂/nmc)": {"search": "PET-MAD relaxed 1 start, of which 0 kept this phase, and r²SCAN+rVV10 refined 1.", "not_found": "In r²SCAN+rVV10 it relaxed to a structure nearer to the monoclinic phase. It ended 0.09 Å rms from the pure monoclinic phase, with 0 atoms over 0.7 Å from its sites, and 9% of the way to the tetragonal phase. That end lies at -101.4 meV per formula unit from the polar phase."}, "non-polar orthorhombic (Pbcn)": {"search": "PET-MAD relaxed 2 starts, of which 0 kept this phase, and r²SCAN+rVV10 refined 1.", "not_found": "In r²SCAN+rVV10 it relaxed to a structure nearer to the polar phase. It ended 0.10 Å rms from the pure polar phase, with 0 atoms over 0.7 Å from its sites, and 14% of the way to the Pbcn phase. That end lies at -23.2 meV per formula unit from the polar phase."}, "best-oriented polar": {"search": "PET-MAD relaxed 18 starts, of which 18 kept this phase, and r²SCAN+rVV10 refined 1.", "r²SCAN+rVV10": {"a_b_c_A": [5.399, 5.189, 4.953], "angles_deg": [89.8, 89.7, 90.0], "volume_per_cation_site_A3": 34.69, "by_element": {"Mg": {"coordination": 5.0, "bond_A": 2.088, "bader_charge_e": 1.77}, "Hf": {"coordination": 6.4, "bond_A": 2.136, "bader_charge_e": 2.73}, "Zr": {"coordination": 6.4, "bond_A": 2.151, "bader_charge_e": 2.69}, "O": {"coordination": 3.3, "bond_A": 2.143, "bader_charge_e": -1.36}}, "mean_stress_in_the_plane_GPa": 8.5}, "r²SCAN": {"a_b_c_A": [5.416, 5.201, 4.974], "angles_deg": [89.9, 89.7, 90.0]}, "PBEsol": {"a_b_c_A": [5.391, 5.184, 4.945], "angles_deg": [89.8, 89.7, 90.0]}, "LDA": {"a_b_c_A": [5.343, 5.145, 4.898], "angles_deg": [89.8, 89.7, 90.0]}, "gap_eV": {"r²SCAN+rVV10": 4.14, "r²SCAN": 4.24, "PBEsol": 3.73, "LDA": 3.68, "HSE06": 5.3}, "last_filled_and_first_empty_levels'_shifts_from_the_polar_phase_eV": {"HSE06": [-0.02, 0.07]}}}, "r²SCAN+rVV10_structure_of_the_polar_phase": {"cell_A": [[10.797, 0.0, 0.0], [0.0, 10.378, 0.0], [0.031, 0.017, 9.992]], "fractional_positions": {"Mg": "0.0395 0.0269 0.0219", "Hf": "0.0147 0.0066 0.4991; 0.9846 0.2401 0.7520; 0.0176 0.5006 0.4958; 0.9850 0.7449 0.2489; 0.2646 0.2414 0.5012; 0.2674 0.7453 0.5006; 0.4824 0.2442 0.2513; 0.4840 0.2422 0.7483; 0.5110 0.5030 0.0025; 0.5155 0.5060 0.5024; 0.4827 0.7416 0.2503; 0.7354 0.0101 0.7462; 0.7672 0.2427 0.9989; 0.7670 0.2428 0.4984; 0.7458 0.7378 0.0088", "Zr": "0.9865 0.2398 0.2462; 0.0146 0.5083 0.0029; 0.9891 0.7330 0.7304; 0.2337 0.0044 0.2523; 0.2285 0.0071 0.7552; 0.2636 0.2438 0.9977; 0.2357 0.5086 0.2486; 0.2346 0.5051 0.7502; 0.2615 0.7478 0.9987; 0.5149 0.0087 0.9993; 0.5159 0.0097 0.4969; 0.4837 0.7445 0.7493; 0.7409 0.0091 0.2417; 0.7353 0.5026 0.2531; 0.7352 0.5055 0.7520; 0.7621 0.7457 0.4987", "O": "0.1478 0.1461 0.1327; 0.1084 0.1400 0.3785; 0.1394 0.1381 0.6252; 0.1126 0.1519 0.8767; 0.0683 0.4082 0.1747; 0.1814 0.4046 0.4252; 0.0680 0.4047 0.6728; 0.1828 0.4122 0.9275; 0.1391 0.6425 0.1232; 0.1067 0.6384 0.3728; 0.1400 0.6399 0.6210; 0.1013 0.6426 0.8718; 0.0727 0.9046 0.1840; 0.1824 0.9070 0.4313; 0.0646 0.9054 0.6748; 0.1690 0.9037 0.9238; 0.3950 0.1119 0.1232; 0.3589 0.1138 0.3734; 0.3920 0.1135 0.6215; 0.3587 0.1107 0.8726; 0.3208 0.3469 0.1744; 0.4302 0.3458 0.4261; 0.3179 0.3434 0.6752; 0.4311 0.3450 0.9215; 0.3897 0.6100 0.1238; 0.3576 0.6133 0.3738; 0.3910 0.6113 0.6225; 0.3538 0.6141 0.8732; 0.3223 0.8448 0.1737; 0.4307 0.8463 0.4229; 0.3168 0.8442 0.6755; 0.4300 0.8479 0.9225; 0.6433 0.1384 0.1198; 0.6103 0.1416 0.3700; 0.6411 0.1421 0.6210; 0.6061 0.1386 0.8706; 0.5678 0.4033 0.1748; 0.6796 0.4055 0.4272; 0.5682 0.4073 0.6774; 0.6820 0.4103 0.9283; 0.6339 0.6358 0.1304; 0.6051 0.6403 0.3781; 0.6420 0.6393 0.6280; 0.6016 0.6394 0.8804; 0.5750 0.8980 0.1675; 0.6831 0.9069 0.4189; 0.5705 0.9065 0.6714; 0.6921 0.9047 0.9198; 0.8927 0.1163 0.1167; 0.8604 0.1102 0.3706; 0.8914 0.1121 0.6189; 0.8507 0.1226 0.8625; 0.8194 0.3452 0.1729; 0.9282 0.3456 0.4211; 0.8170 0.3455 0.6713; 0.9275 0.3551 0.9179; 0.8857 0.6121 0.1196; 0.8554 0.6146 0.3710; 0.8917 0.6042 0.6186; 0.8541 0.6459 0.8689; 0.8259 0.8468 0.1600; 0.9314 0.8442 0.4235; 0.8236 0.8472 0.6748"}}, "notes_on_the_results": {"doubts": ["In r²SCAN, the polar phase relaxed to a structure nearer to the monoclinic phase. It ended 0.09 Å rms from the pure monoclinic phase, with 0 atoms over 0.7 Å from its sites, and 10% of the way to the tetragonal phase."]}, "run_times": ["one phase's search with PET-MAD, and its r²SCAN+rVV10 relaxations in our DFT code, 10 runs (95 atoms): 523 to 2,620 s each on 4 vCPUs (AMD EPYC).", "tighter r²SCAN+rVV10 relaxations of the phases in our DFT code, 5 runs (95 atoms): 62 to 126 s each on 8 vCPUs (AMD EPYC, Intel Xeon).", "one phase's r²SCAN+rVV10 relaxations in our DFT code as a clamped film, with starts and steps from PET-MAD, 6 runs (95 atoms): 215 to 401 s each on 8 vCPUs (AMD EPYC, Intel Xeon).", "r²SCAN+rVV10 single points in our DFT code, with a search for lower electronic states and Bader charges (95 atoms): 1,823 s on 8 vCPUs (AMD EPYC 9755).", "the phases, bands and saddle relaxed again in r²SCAN, in our DFT code, with steps from PET-MAD (95 atoms): 398 s on 8 vCPUs (AMD EPYC).", "tighter r²SCAN relaxations of the phases in our DFT code (95 atoms): 213 s on 8 vCPUs (Intel Xeon).", "r²SCAN single points in our DFT code, with a search for lower electronic states (95 atoms): 308 s on 8 vCPUs (Intel Xeon).", "the phases, bands and saddle relaxed again in PBEsol, in our DFT code, with steps from PET-MAD (95 atoms): 3,980 s on 8 vCPUs (AMD EPYC).", "tighter PBEsol relaxations of the phases in our DFT code (95 atoms): 230 s on 8 vCPUs (AMD EPYC).", "PBEsol single points in our DFT code, with a search for lower electronic states (95 atoms): 161 s on 8 vCPUs (AMD EPYC).", "the phases, bands and saddle relaxed again in LDA, in our DFT code, with steps from PET-MAD (95 atoms): 6,807 s on 8 vCPUs (Intel Xeon).", "tighter LDA relaxations of the phases in our DFT code (95 atoms): 160 s on 8 vCPUs (AMD EPYC).", "LDA single points in our DFT code, with a search for lower electronic states (95 atoms): 166 s on 8 vCPUs (AMD EPYC 9755).", "HSE06 single points in our DFT code, with a search for lower electronic states, 3 runs (95 atoms): 15 to 66 s each on one H100."]}